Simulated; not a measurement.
{"formula": "KMgNiIO6", "space_group": "P312", "property": "refractive index and optical absorption", "method": {"name": "r²SCAN by independent particles, moved to HSE06's gap, without excitons, local fields, phonons or spin–orbit coupling", "program": "dft", "known_error": "We have no test on magnets, and in our tests on 54 other crystals with direct gaps over 1.2 eV, it missed the refractive index measured below the gap by 3% on average."}, "notes": ["In a magnet one shift for all transitions is crude, and those within an ion's own shell, which colour many such crystals, are missing. If p, d or f levels of I form a band edge, spin–orbit coupling mixes them, which can brighten a weak or forbidden transition, though not one that parity forbids, and can shrink the spread between polarisations.", "The onsets share the error of HSE06's gap. In our tests on 44 magnetic insulators of 3d metals, HSE06 missed the measured gap, mostly an edge of absorption, by 0.7 eV on average, and was usually too wide.", "The remaining notes are on the crystal's structure and ground state.", "r²SCAN can choose the wrong magnetic order, or give one to a crystal that really has none."], "caution": "The crystal's structure or ground state is in some doubt; see the notes after the results.", "structure": {"cell": {"a": 5.19, "c": 6.475}, "sites": [["K", "1a", 0, 0, 0], ["Mg", "1b", 0, 0, 0.5], ["Ni", "1d", "1/3", "2/3", 0.5], ["I", "1f", "2/3", "1/3", 0.5], ["O", "6l", 0.3601, 0.0267, 0.6593]], "relaxed_in": "r²SCAN", "starting_structure": "a calculated one from the Materials Project"}, "values": {"refractive_index_at_long_wavelengths": 1.69, "electronic_permittivity": 2.86, "refractive_index_at_589_nm": 1.71, "refractive_index_at_589_nm_by_polarisation": {"across c": 1.75, "along c": 1.64}, "birefringence_at_long_wavelengths": 0.104, "birefringence_at_589_nm": 0.116, "abbe_number": 39, "onset_of_direct_absorption_at_1_per_μm_eV": 4.59, "onset_above_band_gap_eV": 0.61, "onset_of_direct_absorption_at_10_per_μm_eV": 4.9, "direct_absorption_at_589_nm_per_μm": 0, "efficiency_of_an_ideal_solar_cell_0.5_μm_thick_by_direct_absorption_percent": 0.0}, "ground_state": {"method": "r²SCAN", "program": "dft", "energy_above_hull_meV_per_atom": 11, "magnetic_order": "ferromagnetic", "kind_of_order_is_decided_in_this_method": false}, "notes_on_the_results": {"notes": ["Every transition is moved up by 1.54 eV, which makes the least direct gap 3.98 eV, as in HSE06. That is also its band gap.", "The transition across r²SCAN's least direct gap, at Γ, is forbidden or nearly so: its Kane energy 2|p|²/m is under 0.01 eV. The first transition at that point whose mean Kane energy is 1 eV or more lies 2.16 eV higher.", "Direct absorption that is under 1 per μm, but can still matter in a thick piece, begins at the least direct gap of 3.98 eV.", "Some polarisation reaches 1 per μm at 4.54 eV, and at 4.92 eV all of them do, a spread of 0.38 eV. By axis, it is first reached at 4.54 eV across c and 4.92 eV along c.", "Up to 11 eV, the mean ε₂, smoothed by 0.1 eV, has peaks of 0.70 at 5.0 eV, 2.4 at 6.9 eV and 1.7 at 8.1 eV.", "The remaining notes are on the crystal's structure and ground state.", "Learned potentials relaxed some other structures of this formula and put them higher, and DFT didn't calculate them, so one may still be lower.", "The magnetic order is undecided, since the lowest states are too close to rank with confidence.", "Without a U, the gap in r²SCAN of a compound with moments on an open d shell can be several times too narrow."]}, "run_times": {"this_property": ["HSE06 single point with band energies (10 atoms, 4×4×4 k-mesh, bands at 2 k-points, spin-polarised): 63 s on 16 vCPUs (Intel Xeon).", "r²SCAN single point with independent-particle optics (10 atoms, 384 k-points, 84 bands, k·p interpolation between the k-points, spin-polarised): 2.3 min on 4 vCPUs (Intel Xeon).", "r²SCAN single point with independent-particle optics (10 atoms, 384 k-points, 1 k-point for the optics, 21 empty bands, spin-polarised): 1.8 min on 4 vCPUs (Intel Xeon).", "Together these used 33 vCPU-minutes."]}}